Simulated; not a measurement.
{"formula": "Ti5Fe4Pt", "space_group": "P4/mmm", "property": "electric field gradients and quadrupole couplings", "method": {"name": "r²SCAN", "program": "dft", "known_error": "These runs use the DFT code's usual PAW data, as the ground state did."}, "notes": ["The gradients are for atoms at rest. Vzz is the tensor's principal value of largest size. A coupling is the size of eQVzz/h, for the isotope's tabulated quadrupole moment Q (Stone, IAEA, INDC(NDS)-0833, 2021). A site's number counts its element's sites in the structure's order.", "Spin–orbit coupling is left out, which can move the gradients at and beside Pt. In our tests it moved some heavy elements' by next to nothing, and Bi's in Bi₂Se₃ by over half.", "We haven't compared a gradient at Pt with measurement, so the known error doesn't cover it.", "The gradients are those of the magnetic state, whose order, uneven filling of the orbitals or slight distortion can give a site a gradient or an asymmetry that the structure's symmetry forbids. Where it makes a site's atoms differ, the largest is given. An NQR line leaves out the hyperfine field of that order, which would split it.", "The remaining notes are on the crystal's structure and ground state.", "r²SCAN puts the magnetic metals Cr, Fe and Co too low in energy beside many of their compounds, so one that has been made can seem unstable, most of all where that element is among its competing phases.", "r²SCAN can give a metal moments that are too large, or that the real one lacks, and can choose the wrong order."], "caution": "Some of these results are doubtful; see the notes after them.", "values": {"sites": {"Ti1": {"Vzz_1e21_V_per_m2": -0.11, "asymmetry": 0.0, "isotope": "49Ti", "quadrupole_coupling_size_MHz": 0.675, "highest_NQR_line_MHz": 0.145}, "Ti2": {"Vzz_1e21_V_per_m2": -0.43, "asymmetry": 0.0, "isotope": "49Ti", "quadrupole_coupling_size_MHz": 2.57, "highest_NQR_line_MHz": 0.55}, "Ti3": {"Vzz_1e21_V_per_m2": 0.94, "asymmetry": 0.0, "isotope": "49Ti", "quadrupole_coupling_size_MHz": 5.62, "highest_NQR_line_MHz": 1.21}, "Fe1": {"Vzz_1e21_V_per_m2": -0.02}, "Fe2": {"Vzz_1e21_V_per_m2": 0.91, "asymmetry": 0.0}, "Pt": {"Vzz_1e21_V_per_m2": -14.0, "asymmetry": 0.0, "Vzz_axis": "along c"}}}, "structure": {"cell": {"a": 3.032, "c": 15.175}, "sites": [["Ti", "1a", 0, 0, 0], ["Ti", "2g", 0, 0, 0.1961], ["Ti", "2g", 0, 0, 0.3889], ["Fe", "2h", 0.5, 0.5, 0.0989], ["Fe", "2h", 0.5, 0.5, 0.2986], ["Pt", "1d", 0.5, 0.5, 0.5]], "relaxed_in": "r²SCAN", "starting_structure": "a calculated one from the Alexandria database"}, "ground_state": {"method": "r²SCAN", "program": "dft", "energy_above_hull_meV_per_atom": 42, "magnetic_order": "ferrimagnetic", "kind_of_order_is_decided_in_this_method": false}, "notes_on_the_results": {"notes": ["By Löwdin's projections in the DFT code, Pt's d orbitals hold 8.95 electrons, and dxy + dx²−y² − (dxz + dyz)/2 − dz² is +0.05, with z along the axis of Vzz. These counts move charge from anions to cations, so they compare only between sites with like neighbours, and to about 0.03 electron. A positive imbalance makes Vzz more positive, but uneven p orbitals, which aren't counted, often outweigh it.", "The gradient at Pt is what is left of large parts that cancel.", "At Ti1, Ti2, Ti3, Fe1 and Fe2, a coarser mesh of k-points may change the gradient by up to a quarter, or by 0.04 × 10²¹ V/m² where it is small.", "At Fe1 the asymmetry comes out as 0.00. Only Vzz is given as a value, and it shows only that the gradient is near zero, since in a metal so small a one may be mostly the k-mesh's noise.", "The remaining notes are on the crystal's structure and ground state.", "The magnetic order is undecided, since the lowest states are too close to rank with confidence."]}, "run_times": {"this_property": ["r²SCAN single point with electric field gradients (10 atoms, 2,888 k-points, spin-polarised): 2.4 min on 16 vCPUs (Intel Xeon).", "r²SCAN single point with electric field gradients on a coarser k-mesh as a check (10 atoms, 1,350 k-points, spin-polarised): 2.5 min on 4 vCPUs (Intel Xeon).", "r²SCAN single point (10 atoms, 676 k-points, spin-polarised): 51 s on 16 vCPUs (AMD EPYC).", "Together these used 62 vCPU-minutes."]}}